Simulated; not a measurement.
{"formula": "Y5ZrRu6", "space_group": "Immm", "property": "relaxed structure and formation energy", "method": {"name": "r²SCAN", "program": "dft", "known_error": "On alloys and other crystals with few anions or none in our tests, it missed measured formation enthalpies by 0.05 eV per atom and volumes by 1.5% on average. Its competing phases and elements may have used any of our builds. Put on one zero, their energies agreed within 0.13 meV per atom in nine of ten, but about one magnetic run in fifty ended in another state."}, "notes": ["A learned potential took the relaxation's first steps, and DFT finished it. No distortion of lower symmetry was looked for, except any that an order of spins or orbitals brings, so the crystal may be unstable against one.", "The hull is built from a list of measured and predicted phases of these elements, in the same method. Most of those were relaxed by a learned potential and then loosely by DFT, which in a few left the potential's cell as it was.", "In our tests the cohesive energies of 22 transition metals missed by 0.4 eV per atom on average, and a compound carries its elements' errors in proportion.", "The states at the Fermi level are averaged over about 0.1 eV.", "A label such as Y1 counts that element's sites, in the structure's order.", "The formation energy is relative to hcp Y (ferromagnetic in r²SCAN, unlike the real metal; the moments lower that metal by about 40 meV per Y atom), ω-Zr (lower in r²SCAN than its usual form) and hcp Ru.", "Our list of phases has no other structure of this formula, so none was compared."], "structure": {"cell": {"a": 4.764, "b": 6.743, "c": 14.267}, "sites": [["Y", "2a", 0, 0, 0], ["Y", "4i", 0, 0, 0.333], ["Y", "4j", 0.5, 0, 0.1658], ["Zr", "2d", 0.5, 0, 0.5], ["Ru", "4h", 0, 0.2367, 0.5], ["Ru", "8l", 0, 0.2573, 0.1612]], "relaxed_in": "r²SCAN", "before_relaxation": {"source": "a calculated one from the Alexandria database", "space_group": "Immm", "cell": {"a": 4.806, "b": 6.773, "c": 14.321}, "sites": [["Y", "2a", 0, 0, 0], ["Y", "4i", 0, 0, 0.3327], ["Y", "4j", 0.5, 0, 0.1657], ["Zr", "2d", 0.5, 0, 0.5], ["Ru", "4h", 0, 0.2365, 0.5], ["Ru", "8l", 0, 0.2572, 0.1612]]}}, "values": {"formation_energy_eV_per_atom": -0.368, "energy_above_hull_meV_per_atom": 30, "cohesive_energy_eV_per_atom": 5.71, "band_gap_eV": 0.0, "states_at_fermi_level_per_eV_per_atom": 0.53, "unenhanced_sommerfeld_coefficient_mJ_per_K2_per_mol_of_atoms": 1.24, "density_g_per_cm3": 8.28, "volume_Å3_per_atom": 19.1, "magnetic_order": "none", "dimensions_of_bonding": 3, "is_polar": false, "nearest_neighbours_Å": {"Zr–Ru": 2.82, "Y–Ru": 2.87}, "neighbours": {"Y1": "8 Ru (4 at 2.88 and 4 at 2.97 Å), 4 Y at 3.36 Å and 2 Zr at 3.37 Å", "Y2": "8 Ru (2 at 2.87, 4 at 2.89 and 2 at 3.00 Å), 2 Zr at 3.37 Å and 4 Y at 3.37 Å", "Y3": "8 Ru (4 at 2.95 and 4 at 2.96 Å) and 6 Y (2 at 3.36 and 4 at 3.37 Å)", "Zr": "8 Ru (4 at 2.82 and 4 at 2.87 Å) and 6 Y at 3.37 Å", "Ru1": "2 Zr at 2.87 Å, 6 Y (2 at 2.87, 2 at 2.96 and 2 at 2.97 Å) and 5 Ru (1 at 3.19 and 4 at 3.31 Å)", "Ru2": "1 Zr at 2.82 Å, 7 Y at 2.88 to 3.00 Å and 3 Ru (1 at 3.27 and 2 at 3.31 Å)"}, "lowest_mixture_of_other_formulas": [{"formula": "Y3Ru2", "space_group": "I4/mmm", "share_of_atoms": 0.417, "formation_energy_eV_per_atom": -0.331, "structure_is_by_analogy": true}, {"formula": "YZrRu2", "space_group": "P4/mmm", "share_of_atoms": 0.333, "formation_energy_eV_per_atom": -0.547, "structure_is_from": "OQMD"}, {"formula": "YRu2", "space_group": "P6_3/mmc", "share_of_atoms": 0.25, "formation_energy_eV_per_atom": -0.314, "structure_is_from": "the Materials Project"}], "energy_above_that_mixture_meV_per_atom": 30}, "notes_on_the_results": {"notes": ["No lower state came from starting with parallel spins."]}, "run_times": {"relaxation_and_ground_state": ["The learned potential PET-MAD, first guess at the structure, which DFT may not use (12 atoms): 11 s on 4 vCPUs (AMD EPYC).", "r²SCAN single point, 4 runs (12 atoms): from 10 s (144 k-points, light settings) to 28 s (144 k-points, spin-polarised, light settings) on 4 vCPUs (Intel Xeon), summing to 77 s.", "r²SCAN single point (12 atoms, 432 k-points): 9 s on 16 vCPUs (AMD EPYC).", "r²SCAN relaxation, 2 runs (12 atoms): 8 s (160 k-points, 4 steps) and 12 s (432 k-points, 3 steps) on 16 vCPUs (AMD EPYC).", "r²SCAN single point with band energies (12 atoms, 192 k-points, bands at 175 k-points): 13 s on 16 vCPUs (AMD EPYC).", "Together these used 17 vCPU-minutes."]}}